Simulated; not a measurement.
{"formula": "DyPN2", "space_group": "Pmmn", "property": "refractive index and optical absorption", "method": {"name": "r²SCAN by independent particles, moved to HSE06's gap, without excitons, local fields, phonons or spin–orbit coupling", "program": "our DFT code", "known_error": "We have no test with 4f electrons held in the core, and in our tests on 54 other crystals with direct gaps over 1.2 eV, it missed the refractive index measured below the gap by 3% on average."}, "notes": ["Local fields, which are strong in a molecule or a molecular ion, would lower the index most along its bonds, and can halve the birefringence. The 4f electrons of Dy are held in the core, so every transition from or to them is missing, and the real crystal can absorb light below these onsets.", "The onsets share the error of HSE06's gap. In our tests on six semiconductors with 4f electrons in the core, HSE06's gap was narrower than the measured one, mostly an edge of absorption, by 0.35 eV on average and by up to 0.6.", "Coordinates of k are in the reciprocal axes of the conventional cell.", "The remaining notes are on the crystal's structure and ground state.", "Dy is calculated as trivalent, with its 4f electrons held in the core, so their moment and levels are left out. Its PAW file is pslibrary's, regenerated with an added f projector that was set by agreement with VASP."], "caution": "Some of these results are doubtful; see the notes after them.", "structure": {"origin_choice": 2, "cell": {"a": 3.589, "b": 5.684, "c": 6.064}, "sites": [["Dy", "2a", 0.25, 0.25, 0.1471], ["P", "2a", 0.25, 0.25, 0.6535], ["N", "4e", 0.25, 0.0181, 0.8008]], "relaxed_in": "r²SCAN", "starting_structure": "a calculated one from the Alexandria database"}, "values": {"refractive_index_at_long_wavelengths": 2.35, "electronic_permittivity": 5.5, "refractive_index_at_589_nm": 2.5, "refractive_index_at_589_nm_by_polarisation": {"along a": 2.27, "along b": 2.72, "along c": 2.48}, "birefringence_at_long_wavelengths": 0.369, "birefringence_at_589_nm": 0.45, "abbe_number": null, "onset_of_direct_absorption_at_1_per_μm_eV": 3.0, "onset_above_band_gap_eV": 1.29, "onset_of_direct_absorption_at_10_per_μm_eV": 3.07, "direct_absorption_at_589_nm_per_μm": 0, "efficiency_of_an_ideal_solar_cell_0.5_μm_thick_by_direct_absorption_percent": 2.3}, "ground_state": {"method": "r²SCAN", "program": "our DFT code", "energy_above_hull_meV_per_atom": 259, "magnetic_order_without_4f_moments": "none"}, "notes_on_the_results": {"notes": ["Every transition is moved up by 0.82 eV, which makes the least direct gap 2.93 eV, as in HSE06. The band gap in HSE06 is 1.72 eV, and without phonons nothing is absorbed between the two.", "The transition across r²SCAN's least direct gap, at a point near k = (0.38, 0, 0), is forbidden or nearly so: its Kane energy 2|p|²/m is under 0.01 eV. The first transition at that point whose mean Kane energy is 1 eV or more lies 1.10 eV higher.", "The polarisations' onsets lie close together: their spread, from where one reaches 1 per μm to where all do, is 0.03 eV.", "Up to 10 eV, the mean ε₂, smoothed by 0.1 eV, has peaks of 4.5 at 3.3 eV, 5.3 at 5.0 eV and 8.1 at 7.4 eV.", "The mean index rises by 0.1597 from 656 to 486 nm, for an Abbe number of 9.4, which doesn't count, since with phonons the crystal would absorb some of that light across its indirect gap.", "Sunlight (AM1.5G) offers 22.0 mA/cm² above the band gap of 1.72 eV, of which a film 500 nm thick on a mirror, with no reflection at its front, absorbs 1.9 by direct transitions. With only the radiative loss of a perfect absorber with that gap, a film's efficiency would be 2.3%. With so indirect a gap a real film also absorbs with a phonon's help, as silicon does, and could be far more efficient.", "The remaining notes are on the crystal's structure and ground state.", "At its size, the gap in r²SCAN is typically 20 to 40% too narrow, by our tests, and can be under half the real one."]}, "run_times": {"this_property": ["Our DFT code, HSE06 single point with band energies (8 atoms, 128 k-points, bands at 4 k-points): 62 s on 16 vCPUs (Intel Xeon).", "Our DFT code, r²SCAN single point with independent-particle optics (8 atoms, 240 k-points, 60-point k-mesh for the optics, 63 bands, k·p interpolation between the k-points): 42 s on 4 vCPUs (Intel Xeon).", "Our DFT code, r²SCAN single point with independent-particle optics (8 atoms, 240 k-points, 1 k-point for the optics, 23 empty bands): 20 s on 4 vCPUs (Intel Xeon).", "Together these used 21 vCPU-minutes."]}}